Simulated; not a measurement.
{"formula": "Ca8Sb5Te", "space_group": "I-4", "property": "surface energy and work function", "of": {"face": "(3 0 1)", "terminations": ["Ca, with Sb at 0.32 Å beneath it as cut", "CaSbTe, with 2 Ca at 0.18 Å beneath it as cut"]}, "method": {"name": "r²SCAN+rVV10 on a slab", "program": "dft", "known_error": "In our r²SCAN tests, work functions were 0.2 eV too low on average and up to 0.7 (37 faces of 16 crystals), and five elements' mean surface energies within 21% of measurement; compounds' are untested."}, "notes": ["The surface stress is rough: in our test on one face of a metal, it went from 0.8 to 1.9 N/m with the mesh and the thickness.", "The slab's two sides differ, so its energy and stress are their means, and any pair of numbers is in the order of the terminations.", "The slab is bare and stoichiometric. A learned potential (PET-OMat) chose its cut and starting positions, from which r²SCAN+rVV10 relaxed it, with its middle held. A reconstruction may have been missed, and no other thickness was tried.", "The values leave out spin–orbit coupling."], "structure": {"cell": {"a": 9.424, "c": 9.438}, "sites": [["Ca", "8g", 0.0729, 0.1736, 0.3004], ["Ca", "8g", 0.0758, 0.3226, 0.9436], ["Sb", "2a", 0, 0, 0], ["Sb", "8g", 0.1275, 0.2511, 0.622], ["Te", "2c", 0, 0.5, 0.25]], "relaxed_in": "r²SCAN+rVV10", "starting_structure": "a calculated one from the Alexandria database", "slab": {"atoms": 56, "thickness_A": 11.9, "surface_cell": {"a": 9.42, "b": 15.65, "gamma": 72.5}}}, "values": {"mean_surface_energy_J_per_m2": 0.81, "work_function_eV": [3.55, 4.21], "mean_tensile_surface_stress_averaged_over_directions_N_per_m": 0.4, "outer_atoms_move_out_from_slab_middle_A": [{"Ca": -0.17}, {"Ca": -0.04, "Sb": -0.06, "Te": 0.06}]}, "ground_state": {"method": "r²SCAN+rVV10", "program": "dft", "energy_above_hull_meV_per_atom": 12, "magnetic_order": "none"}, "notes_on_the_results": {"notes": ["The cut breaks 14.2 Ca–Sb (3.15 to 3.38 Å), 5.0 Ca–Ca (3.55 to 3.65 Å) and 2.8 Ca–Te (3.19 to 3.42 Å) bonds per nm², for the two new faces together.", "Another cut of this face gives 0.77 J/m², as the mean of its two sides.", "The remaining notes are on the crystal's structure and ground state.", "The ground state's Fermi level lies about 0.5 eV below a gap of about 1.4 eV, with 1 hole between them for every 14 atoms."]}, "run_times": {"this_property": ["The learned potential PET-OMat, first guess at the structure, which DFT may not use (14 atoms): 10 s on 4 vCPUs (AMD EPYC).", "The learned potential PET-OMat, screening and relaxations of candidate slabs, 4 runs (at most 112 atoms): from 52 s (1 face) to 4.3 min (13 faces) on 16 vCPUs, summing to 8.3 min.", "r²SCAN+rVV10 relaxation in a fixed cell, 6 runs (cell with vacuum): from 78 s (28 atoms, 25 k-points, 4 steps) to 3.7 min (28 atoms, 25 k-points, 5 steps) on 16 vCPUs, summing to 13 min.", "r²SCAN+rVV10 single point, 10 runs: from 70 s (14 atoms, 490 k-points) to 4.9 min (56 atoms, 28 k-points, cell with vacuum) on 16 vCPUs, summing to 23 min.", "r²SCAN+rVV10 single point with band energies, 2 runs (28 atoms, 49 k-points, bands at 20 k-points, cell with vacuum): 96 s to 3.2 min each on 16 vCPUs.", "Together these used 13 vCPU-hours.", "These runs were for 6 cuts of its faces together."]}}